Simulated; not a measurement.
{"formula": "SrCaIr4", "space_group": "F-43m", "property": "plasma frequency and Fermi velocity", "method": {"name": "r²SCAN", "program": "The DFT code and BoltzTraP2 26.3.1", "known_error": "In our tests on 28 metals, its plasma frequencies missed the measured ones by 13% in the median and were mostly too high, most of all in the magnets Fe and FeSn, at 1.7 and 2.6 times the measured."}, "notes": ["BoltzTraP2 interpolated the bands from 165 irreducible k-points. The sums over the Fermi surface are at 300 K, without spin–orbit coupling. The plasma frequency is Drude's, unscreened. All electrons are taken to have one mean free path λ, which isn't calculated. Correlations that make electrons heavier are left out.", "These are the figures of the magnetic order that is given, and can change much with that order."], "caution": "The crystal's structure or ground state is in some doubt; see the notes after the results.", "values": {"plasma_frequency_eV": 3.66, "rms_fermi_velocity_1e5_m_per_s": 4.01, "resistivity_times_mean_free_path_1e-16_ohm_m2": 16.6, "spin_polarisation_of_current_percent": 30}, "structure": {"cell": {"a": 7.618}, "sites": [["Sr", "4a", 0, 0, 0], ["Ca", "4c", 0.25, 0.25, 0.25], ["Ir", "16e", 0.6248, 0.6248, 0.6248]], "relaxed_in": "r²SCAN", "starting_structure": "a calculated one from the Alexandria database"}, "ground_state": {"method": "r²SCAN", "program": "dft", "energy_above_hull_meV_per_atom": 48, "magnetic_order": "ferromagnetic"}, "notes_on_the_results": {"notes": ["The mean plasma frequency is 2.96 eV for the majority spin and 2.16 eV for the minority spin, which add in squares. In these sums the two spins have 0.31 and 0.28 states per eV and atom, with root-mean-square velocities of 4.48 and 3.42 × 10⁵ m/s. With one relaxation time, the current's spin polarisation is 30%, in favour of the majority spin.", "The remaining notes are on the crystal's structure and ground state.", "DFT often gives a metal weak moments that the real one lacks, so this one's may not be real.", "Spin–orbit coupling takes the ground state's density of states at the Fermi level from 0.61 to 0.91 per eV per atom. So large a change may come from a sharp peak, and is then unreliable.", "Spin–orbit coupling takes the ground state's largest spin moment from 0.24 to 0.13 μB."]}, "run_times": {"this_property": ["r²SCAN single point with band energies, 2 runs (6 atoms, 9×9×9 k-mesh, spin-polarised): 22 s (bands at 35 k-points) and 28 s (bands at 72 k-points) on 4 vCPUs (AMD EPYC).", "r²SCAN single point with band energies, 3 runs (6 atoms, 9×9×9 k-mesh, spin-polarised): from 14 s (bands at 165 k-points) to 27 s (bands at 320 k-points) on 16 vCPUs (AMD EPYC), summing to 67 s.", "BoltzTraP2, band interpolation and Boltzmann transport, 3 runs (6 atoms, 18 bands): from 10 s (35 irreducible k-points) to 20 s (165 irreducible k-points) on 4 vCPUs (AMD EPYC), summing to 41 s.", "Together these used 24 vCPU-minutes."]}}